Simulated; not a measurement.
{"formula": "NaI", "space_group": "Fm-3m", "property": "relaxed structure and ground state", "method": {"name": "PBE", "program": "dft", "in_general": "The crystal is relaxed with density functional theory in a plane-wave PAW code, using PBE, a GGA functional, with spin. DFT starts from a learned potential's guess (PET-MAD or PET-OMat) where that lies near the starting structure, and from the starting structure too where the guess goes far. A few collinear magnetic orders are tried wherever a moment survives, and the relaxation keeps the starting symmetry unless such an order lowers it. All this is at 0 K, for perfectly ordered crystals, without zero-point energy, spin–orbit coupling, a Hubbard U or long-range dispersion forces.", "caveats": ["Spin–orbit coupling, which is left out, may narrow this gap. In our tests on 207 iodides, pooled over methods from PBE and r²SCAN to hybrids and G₀W₀, it took 0.2 eV off the gap in the median, and up to 0.5."]}, "structure": {"cell": {"a": 6.53}, "sites": [["Na", "4a", 0, 0, 0], ["I", "4b", 0.5, 0.5, 0.5]], "relaxed_in": "PBE", "starting_structure": "a measured one from the Crystallography Open Database", "before_relaxation": {"space_group": "Fm-3m", "cell": {"a": 6.473}, "sites": [["Na", "4a", 0, 0, 0], ["I", "4b", 0.5, 0.5, 0.5]]}}, "values": {"volume_Å3_per_atom": 34.8, "density_g_per_cm3": 3.58, "formation_energy_eV_per_atom": -1.28, "band_gap_eV": 3.58, "least_direct_gap_eV": 3.58, "magnetic_order": "none"}, "measured": ["Measured at an unlisted temperature: a = 6.473 Å (Wyckoff, Crystal Structures, volume 1, 1963; COD 9008681). The relaxed volume is 2.7% larger."], "notes_on_the_results": {"notes": ["Relaxed NaI: space group Fm-3m, 2 atoms in the primitive cell, 34.80 Å³ per atom, 3.58 g/cm³", "Neighbours: Na has 6 I at 3.26 Å [NaI₆ octahedron]. I has 6 Na at 3.26 Å.", "Formation energy: −1.280 eV per atom, from bcc Na (space group Im-3m) and solid I₂ (space group Cmce).", "Magnetism: no moments survive from a start with parallel spins.", "Band gap (PBE): 3.58 eV, direct, at Γ. Spin–orbit coupling, which is left out, may narrow this gap. In our tests on 207 iodides, pooled over methods from PBE and r²SCAN to hybrids and G₀W₀, it took 0.2 eV off the gap in the median, and up to 0.5."]}, "run_times": {"this_calculation": ["PBE single point, 2 runs (2 atoms): 1 s (8×8×8 k-mesh) and 2 s (5×5×5 k-mesh, spin-polarised) on 4 vCPUs (Intel Xeon).", "PBE relaxation (2 atoms, 5×5×5 k-mesh, 5 steps): 2 s on 4 vCPUs (Intel Xeon).", "PBE single point with band energies, 2 runs (2 atoms, 5×5×5 k-mesh): 1 s (bands at 47 k-points) and 1 s (bands at 2 k-points) on 4 vCPUs (Intel Xeon).", "Together these used 28 vCPU-seconds."]}}